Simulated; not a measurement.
{"formula": "CaMg2In5", "space_group": "I4/mmm", "property": "plasma frequency and Fermi velocity", "method": {"name": "r²SCAN", "program": "The DFT code and BoltzTraP2 26.3.1", "known_error": "In our tests on 28 metals, its plasma frequencies missed the measured ones by 13% in the median and were mostly too high, most of all in the magnets Fe and FeSn, at 1.7 and 2.6 times the measured."}, "notes": ["BoltzTraP2 interpolated the bands from 1635 irreducible k-points. The sums over the Fermi surface are at 300 K, without spin–orbit coupling. The plasma frequency is Drude's, unscreened. All electrons are taken to have one mean free path λ, which isn't calculated. Correlations that make electrons heavier are left out."], "values": {"plasma_frequency_eV": 6.92, "rms_fermi_velocity_1e5_m_per_s": 11.0, "resistivity_times_mean_free_path_1e-16_ohm_m2": 11.8, "lowest_plasma_frequency_eV": 6.02, "highest_plasma_frequency_eV": 7.32, "resistivity_times_mean_free_path_along_best_axis_1e-16_ohm_m2": 10.8, "resistivity_times_mean_free_path_along_worst_axis_1e-16_ohm_m2": 14.8}, "structure": {"cell": {"a": 4.632, "c": 18.152}, "sites": [["Ca", "2a", 0, 0, 0], ["Mg", "4e", 0, 0, 0.2471], ["In", "2b", 0, 0, 0.5], ["In", "8g", 0, 0.5, 0.1329]], "relaxed_in": "r²SCAN", "starting_structure": "a calculated one from the Alexandria database"}, "ground_state": {"method": "r²SCAN", "program": "dft", "energy_above_hull_meV_per_atom": 26, "magnetic_order": "none"}, "notes_on_the_results": {"notes": ["The plasma frequency is 7.32 eV in the ab plane and 6.02 along c, with a root mean square of 6.92. On their own k-mesh, these sums have 0.37 states per eV and atom at the Fermi level.", "The resistivity times λ is 10.8 × 10⁻¹⁶ Ω m² in the ab plane and 14.8 along c, with a harmonic mean of 11.8."]}, "run_times": {"this_property": ["r²SCAN single point with band energies, 2 runs (8 atoms, 243 k-points): 14 s (bands at 48 k-points) and 18 s (bands at 108 k-points) on 4 vCPUs (AMD EPYC).", "r²SCAN single point with band energies, 7 runs (8 atoms, 243 k-points): from 7 s (bands at 264 k-points) to 25 s (bands at 1,635 k-points) on 16 vCPUs (AMD EPYC), summing to 90 s.", "BoltzTraP2, band interpolation and Boltzmann transport, 5 runs (8 atoms): from 17 s (7 bands, 48 irreducible k-points) to 42 s (7 bands, 1,635 irreducible k-points) on 4 vCPUs (AMD EPYC), summing to 2.0 min.", "Together these used 34 vCPU-minutes."]}}